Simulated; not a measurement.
{"formula": "Ba2InNbO6", "space_group": "Fm-3m", "property": "point defect", "of": {"defect": "F on O's site"}, "method": {"name": "r²SCAN supercell at one k-point, searched from several starting structures in PBEsol, relaxed in VASP, given its energies by single points in our DFT code, corrected for its size, and set against HSE06's band edges", "program": "VASP 6.6.1 for the supercells' structures, with our DFT code for their energies, our DFT code for the band edges and the permittivity, and pydefect 0.10.1 for the correction", "known_error": "Twenty donors' levels were 0.15 eV from measured ones on average, but the seven deeper than 0.1 eV were 0.4 off and the worst 1.4; formation energies were 0.5 eV off for Schottky and Frenkel pairs, nearly all in halides, and a like calculation of neutral oxygen vacancies was 0.8 eV off. All those tests but the oxygen vacancies' had VASP's energies for the supercells, and not our DFT code's. The cells weren't relaxed again in our DFT code, which would usually change the energies only slightly. A capture's relaxation and emission peak are more sensitive to that."}, "notes": ["Charges from +1 to −1 were calculated, in a supercell of 60 atoms whose images lie 10.2 Å apart. There, at one mean-value k-point, away from Γ, VASP relaxed eight defect structures with PBEsol, and then, with r²SCAN, the best at each charge that the defect held. A relaxation stops, often at its first step in the second functional, once it is predicted to gain under 4 meV more in the first or 8 meV in the second, and that gain is counted. One that runs out of steps may have up to 50 meV left. The size correction (after Kumagai and Oba) uses a static permittivity of 29.", "Only the nearest neighbours are listed, so longer bonds may be left out. In such a compound of Nb, HSE06's gap may be too wide as well as too narrow, and the levels' depths err with it. The edges' error also passes into the formation energies of charged states, and of those with a shallow or localised carrier.", "The remaining notes are on the crystal's structure and ground state.", "In a wide-gap oxide of Ti, V, Nb, Ta, Mo or W, the gap in r²SCAN is typically 0 to 15% below the measured edge of absorption, by our tests."], "caution": "Some of these results are doubtful; see the notes after them.", "structure": {"cell": {"a": 8.307}, "sites": [["Ba", "8c", 0.25, 0.25, 0.25], ["In", "4a", 0, 0, 0], ["Nb", "4b", 0.5, 0.5, 0.5], ["O", "24e", 0.2603, 0, 0]], "relaxed_in": "r²SCAN", "starting_structure": "a calculated one from the Materials Project"}, "values": {"host_band_gap_eV": 5.12, "stable_charges": [1, 0], "further_charges_may_be_stable": true, "transition_levels": [{"charges": "+1/0", "above_valence_band_eV": 4.28, "below_conduction_band_eV": 0.84, "kind": "electron localised at the defect"}], "formation_energy_with_fermi_level_at_valence_band_top_eV": {"+1": -2.65, "0": 1.63}, "formation_energy_with_fermi_level_in_mid_gap_eV": -0.09, "growth_for_these_energies": {"favours_the_defect": "most", "chemical_potentials_from_elements_at_0_K_eV": {"F": -4.39, "O": -3.09}, "in_equilibrium_with": ["elemental In", "solid Ba₅Nb₄O₁₅ from the Materials Project", "solid BaF₂ from the Materials Project", "solid InO from Alexandria"]}, "unpaired_electrons": {"+1": 0, "0": 1}, "capture_of_a_carrier": {"charge_before": 0, "captures": "hole", "zero_phonon_line_eV": 4.28, "relaxation_energy_eV": 0.95, "mean_phonon_energy_meV": 79, "huang_rhys_factor": 12.0, "classical_barrier_to_nonradiative_capture_eV": 2.91, "emission_peak_if_radiative_eV": 3.33, "emission_width_at_300_K_eV": 0.68}}, "ground_state": {"method": "r²SCAN", "program": "our DFT code", "energy_above_hull_meV_per_atom": 0, "magnetic_order": "none"}, "notes_on_the_results": {"notes": ["Aligned by the mean electrostatic potential, HSE06's valence-band top lies 0.76 eV below r²SCAN's, and its conduction-band bottom 0.37 eV above r²SCAN's, whose gap is 4.00 eV with the supercell's settings. Unless it is said below, a deep level stays put while those edges move, so its depth changes by that edge's shift.", "The formation energies and levels are from single points in our DFT code with r²SCAN, at the same k-point, on the structures that VASP relaxed: the perfect cell's and the defect's at charges of +1 and 0, and also as the trapped electron distorts it. The elements' energies are our DFT code's too, as the chemical potentials are. The structures, the spins, the orbitals that decide which states count and the relaxation that follows a capture are VASP's. So are r²SCAN's own gap and band edges above, and the energy by which the perfect crystal traps a carrier, which therefore compares only roughly with the energies here.", "At the level (+1/0) the electron is localised on a single Nb (one with 1 F and 5 O neighbours). Its energy is taken from the orbital that it fills, in the distorted cell with that orbital empty, since r²SCAN would spread it out, and moves with the conduction-band bottom from r²SCAN to HSE06. It isn't known whether the defect can turn negative, since no starting structure put a second electron into the first one's distortion.", "At a charge of +1, it has 1 In at 2.19 Å, 1 Nb at 2.20 Å and 4 Ba at 2.98 Å, where O had 1 Nb at 1.99 Å, 1 In at 2.16 Å and 4 Ba at 2.94 Å. At a charge of 0 the defect has the localised electron. 77% of its orbital is on one Nb, with 6% on one O nearby. The Nb's 5 bonds to O, of 1.88 to 1.99 Å, lengthen by between 0.01 and 0.10 Å, and its bond to F, of 2.20 Å, hardly changes.", "At a charge of 0 the defect can capture a hole from the valence-band top, which frees 4.28 eV. The atoms then move, by 2.3 amu^½ Å in mass-weighted distance, and give 0.95 eV to phonons, so the emission peaks at 3.33 eV. Of that relaxation, 0.36 eV is the correction for the cell's size, mostly for the ions' polarisation beyond it. The motion and its forces are only those within the cell. By the forces that set off that motion, the phonons' mean energy is 79 meV, and so the Huang–Rhys factor is 12. That makes the band 0.65 eV wide at half its height in the cold, and 0.68 eV at 300 K. The two states' parabolas cross 2.9 eV up, which is the classical barrier to capture without light. Any error in HSE06's gap passes into these energies. Stiff modes rule the phonons' mean energy, so the Huang–Rhys factor is a lower bound. The hole is taken from its band's edge, though by this method it first traps itself in this crystal, by 0.41 eV, which would lower the zero-phonon line by as much. In our tests in GaN, this method's emission peaks were 0.15 to 0.9 eV too low.", "At a charge of −1 the extra electrons spread widely from each of the search's usual starting structures that settled in PBEsol, whose conduction band lies too low. A DX centre isn't ruled out.", "By this method an electron also traps itself in the perfect crystal, by 0.55 eV, so no more than the rest of its depth binds it to the defect.", "F₂ and O₂ are taken as no richer than at 1000 K and 1 bar, and all else is at 0 K. With the Fermi level less than 2.65 eV above the valence-band top its energy is below zero, so it would form until it had pushed the Fermi level back."]}, "run_times": {"this_property": ["Our DFT code, r²SCAN single point, 5 runs: from 7 s (10 atoms, 4×4×4 k-mesh) to 39 s (60 atoms, 1 k-point, spin-polarised) on 4 vCPUs, summing to 91 s.", "Our DFT code, HSE06 single point (10 atoms, 4×4×4 k-mesh): 28 s on 16 vCPUs (AMD EPYC).", "Our DFT code, r²SCAN single point with band energies, 2 runs (10 atoms, 5×5×5 k-mesh): 13 s (bands at 4 k-points) and 13 s (bands at 16 k-points) on 4 vCPUs.", "Our DFT code, r²SCAN DFPT Γ-point phonons, permittivity and Born charges with their ground state (10 atoms, 4×4×4 k-mesh, further k-points of its own for the field's response): 39 s on 4 vCPUs (AMD EPYC).", "pydefect, finite-size charge corrections, 12 runs: 2 to 3 s each on 4 vCPUs (AMD EPYC), summing to 29 s.", "Its runs, timed or not, include those on the perfect crystal, and any on an element, but not those behind its hull of competing phases."]}}